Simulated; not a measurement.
{"formula": "ZrSe2S", "space_group": "P2_1/m", "property": "spin–orbit splittings at the band edges", "method": {"name": "r²SCAN with spin–orbit coupling", "program": "dft", "known_error": "In our tests on 11 semiconductors with no atom heavier than tellurium, r²SCAN's split-off energies were typically 5% under the measured ones (in Carrier and Wei, arXiv:cond-mat/0403409), while its gaps are usually too narrow, and its spin splittings have had only one test against measurement (Sakano et al., arXiv:1205.3005)."}, "notes": ["The bands, and so the gap, were made self-consistent with spin–orbit coupling, with no atom moved.", "The crystal has an inversion, which with time reversal keeps every level twofold, so no band's spins are split.", "Coordinates of k are in the reciprocal axes of the conventional cell."], "caution": "The crystal's structure or ground state is in some doubt; see the notes after the results.", "values": {"r²SCAN_gap_without_the_coupling_eV": 0.84, "r²SCAN_gap_with_the_coupling_eV": 0.79, "valence_top_at": "Γ", "conduction_bottom_at": "zone-boundary point k = (0.5, 0, −0.5)", "valence_spin_splitting_meV": 0, "valence_spin_splitting_coefficient_α_eV_Å": 0, "conduction_spin_splitting_meV": 0, "conduction_spin_splitting_coefficient_α_eV_Å": 0}, "structure": {"cell": {"a": 5.341, "b": 3.728, "c": 9.595, "beta": 100.37}, "sites": [["Zr", "2e", 0.2014, 0.25, 0.342], ["Se", "2e", 0.0626, 0.25, 0.8388], ["Se", "2e", 0.7344, 0.25, 0.4454], ["S", "2e", 0.6404, 0.25, 0.8118]], "relaxed_in": "r²SCAN+rVV10", "starting_structure": "a calculated one from the Open Quantum Materials Database"}, "ground_state": {"method": "r²SCAN+rVV10", "program": "dft", "energy_above_hull_meV_per_atom": 45, "magnetic_order": "none"}, "notes_on_the_results": {"notes": ["Without the coupling, neither edge is a threefold level that lies clear of the other bands, so no split-off energy is given.", "The remaining notes are on the crystal's structure and ground state.", "The crystal lies 45 meV per atom above another structure of this formula, one from OQMD in space group P2_1/m too but with its atoms arranged differently.", "At its size, the gap in r²SCAN+rVV10 is typically 20 to 40% too narrow, by our tests, and can be under half the real one."]}, "run_times": {"this_property": ["r²SCAN single point, 2 runs (8 atoms): 6 s (50 k-points) and 15 s (210 k-points) on 4 vCPUs (AMD EPYC).", "r²SCAN single point with band energies (8 atoms, 126 k-points, bands at 191 k-points): 8 s on 16 vCPUs (AMD EPYC).", "r²SCAN single point with band energies (8 atoms, 126 k-points, bands at 16 k-points): 10 s on 4 vCPUs (AMD EPYC).", "r²SCAN+SOC single point with band energies (8 atoms, 80 k-points, with a search for the band edges over many further k-points): 13 s on 16 vCPUs (AMD EPYC).", "Together these used 7.7 vCPU-minutes."]}}